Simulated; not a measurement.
{"formula": "Bi2SF4", "space_group": "P4_2/mnm", "property": "elastic stiffness", "method": {"name": "r²SCAN, from the stresses under strains of about 1% with the atoms relaxed, at 0 K", "program": "dft", "known_error": "In our tests of r²SCAN on semiconductors and insulators without moments, the bulk modulus was typically 6% from the measured one (167 crystals), and the shear modulus 4%, mostly too high (57)."}, "notes": ["The constants are the independent ones, in Voigt's notation, with x along a and y in the plane of a and b.", "The first three moduli are a polycrystal's, as Hill's means of Reuss's and Voigt's bounds, and they give the sound speeds and the Debye temperature. The hydrostatic bulk modulus is a single crystal's, in the limit of zero pressure. The minimum conductivity is Cahill's estimate of what vibrations alone would carry in the same solid fully disordered, at high temperature, and isn't the crystal's.", "An elastically stable crystal can still have unstable vibrations.", "The values leave out spin–orbit coupling.", "The remaining notes are on the crystal's structure and ground state.", "Without spin–orbit coupling, the gap in r²SCAN of a compound of Pb, Bi or Po can be far wider than the real one, as it is in PbTe and Bi₂Te₃.", "With spin–orbit coupling a gap in r²SCAN is usually too narrow, so it needn't be nearer the real one than the gap without."], "structure": {"cell": {"a": 7.305, "c": 3.895}, "sites": [["Bi", "4f", 0.2839, 0.2839, 0], ["S", "2a", 0, 0, 0], ["F", "8i", 0.1642, 0.5899, 0]], "relaxed_in": "r²SCAN", "starting_structure": "a calculated one from the Alexandria database"}, "values": {"bulk_modulus_GPa": 108, "shear_modulus_GPa": 45.5, "young_modulus_GPa": 120, "poisson_ratio": 0.31, "elastically_stable": true, "elastic_constants_GPa": {"C11": 145, "C12": 77.8, "C13": 84.9, "C33": 194, "C44": 54.2, "C66": 44.4}, "density_g_per_cm3": 8.4, "hydrostatic_bulk_modulus_GPa": 106, "bulk_modulus_bounds_GPa": [106, 109], "shear_modulus_bounds_GPa": [44.7, 46.3], "universal_anisotropy_index": 0.2, "bulk_over_shear_modulus": 2.36, "young_moduli_along_x_y_z_GPa": [92.9, 92.9, 129], "linear_compressibilities_along_x_y_z_per_TPa": [3.77, 3.77, 1.86], "longitudinal_sound_speed_km_per_s": 4.48, "transverse_sound_speed_km_per_s": 2.33, "mean_sound_speed_km_per_s": 2.6, "debye_temperature_K": 316, "minimum_lattice_thermal_conductivity_W_per_m_K": 0.84}, "ground_state": {"method": "r²SCAN", "program": "dft", "energy_above_hull_meV_per_atom": 52, "magnetic_order": "none"}, "run_times": {"this_property": ["r²SCAN relaxation in a fixed cell for the elastic constants, 4 runs (14 atoms, 80 k-points): from 8 s (4 steps) to 15 s (7 steps) on 16 vCPUs (AMD EPYC), summing to 47 s.", "r²SCAN relaxation in a fixed cell for the elastic constants (14 atoms, 80 k-points, 2 steps): 13 s on 4 vCPUs (AMD EPYC).", "Together these used 13 vCPU-minutes."]}}